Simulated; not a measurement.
{"property": "how strain changes a hop's barrier", "host": "zinc-blende GaP", "formula": "GaP", "defect": "an interstitial F", "symbol": "F_i", "method": "Plane-wave PAW DFT, in a supercell of 256 sites with one k-point away from Γ, Gaussian smearing of 0.01 eV and no symmetry, at 0 K and without vibrations, dispersion or spin–orbit coupling. The starts are the lowest form and the highest saddle of the lowest path for long-range travel that a search with elastic bands had found in r²SCAN, without strain and with an older build. r²SCAN relaxed the atoms to 0.005 eV/Å without strain, and to 0.01 at each strain of the series. The saddle, to twice those forces, came from a minimum-mode search that tested its curvature and order once but not its ends, and was mostly followed by relaxations across that mode and our own Newton steps along it. HSE06 and PBEsol each moved the atoms again, without strain. Each method has its own lattice and elastic constants, and its cutoff's middle is 570 eV in r²SCAN, 510 eV in HSE06 and 510 eV in PBEsol. Each relaxed cell was searched for lower electronic states. A strained one starts from the unstrained structure and magnetic order, so another form may come lower under strain. Dipoles come from the stress less the perfect supercell's, averaged over the defect's own symmetry. Charged formation energies have Kumagai and Oba's correction, with r²SCAN's static permittivity and its slope in the strain. Their dipoles take the band edge's own slope, in place of the program's estimated offset. A barrier is a plain difference of energies.", "known_error": "This kind missed its check against measurements. The main methods missed five measured migration volumes, all small, by 93% of their mean size on average. Only one was in a host with a gap, germanium, where r²SCAN has the right sign but over twice the size. No saddle's anisotropy was checked. A migration volume can depend on the supercell's size, mostly in oxides and Ge. In r²SCAN a larger supercell changed 13 of 77 migration volumes by over 10% and 0.5 Å³, with a median of 19% among those. Ten of them were among the 32 in oxides, and two among the five in Ge.", "definitions": "Strain and stress are positive in tension. The conventional cell's a lies along x and its b in the plane of x and y, and tensors are listed as xx, yy, zz, yz, xz and xy. The elastic dipole is minus the formation energy's slope in the strain, with the atoms' chemical potentials fixed. The relaxation volume is that energy's slope in the pressure, where 1 Å³ is 6.24 meV/GPa. It's the crystal's change of volume at a fixed number of sites. An atom's listed neighbours are only its nearest, and may leave out bonds that are over about a tenth longer. A charged defect's values depend on where its electrons go, and have the Fermi level tied to the valence band's top unless they name the conduction band. Where a strain splits either edge, dipoles and slopes take its mean. The barrier is the saddle's energy over the lowest form's, which needn't lie beside it, and leaves out the defect's formation. The migration dipole is the saddle's less the mean over the lowest form's orientations, and a positive migration volume means that pressure raises the barrier. Under biaxial strain the crystal is a film on the named plane with a free face, and under uniaxial stress a bar along the named direction with free sides, both by linear elasticity. Slopes are for the printed orientation under each equivalent plane or direction. The series takes at each sign the one that lowers the energy most, as if the defect could turn, and does so for the form and the saddle separately, so it gives the easiest copy of this hop, which needn't be enough for long-range travel. The barrier's slopes hold only while a strain splits the lowest form's orientations by less than kT.", "notes": ["This charge needn't be the stable one at a given Fermi level."], "host_crystal": {"space_group": "F-43m", "a_b_c_Å": {"r²SCAN": [5.452, 5.452, 5.452], "HSE06": [5.465, 5.465, 5.465], "PBEsol": [5.438, 5.438, 5.438]}, "volume_per_atom_Å3": {"r²SCAN": 20.26, "HSE06": 20.4, "PBEsol": 20.1}, "bulk_modulus_GPa": {"r²SCAN": 88, "HSE06": 88, "PBEsol": 85}, "elastic_constants_in_r²SCAN_GPa": {"C11": 142, "C12": 61, "C44": 73}, "band_gap_eV": {"r²SCAN": 1.85, "HSE06": 2.27, "PBEsol": 1.46}, "gap_under_pressure_meV_per_GPa": {"r²SCAN": -19.1, "HSE06": -19.7, "PBEsol": -21.2}}, "lowest_form": {"charge": -1, "net_spin_μB": 0, "structure_in_r²SCAN": {"point_group_within_0.04_Å": "-43m", "in_words": "One F lies between the sites, with 4 Ga at 2.26 Å.", "nearest_atoms_Å": ["F 0.00 0.00 0.00", "Ga -1.30 1.30 1.30", "Ga 1.30 -1.30 1.30", "Ga -1.30 -1.30 -1.30", "Ga 1.30 1.30 -1.30"]}, "Bader_charges_and_volumes_in_r²SCAN": "F -0.84 e and 10.5 Å³; the perfect host's Ga +0.92 e and 14.7 Å³; the perfect host's P -0.92 e and 25.8 Å³", "elastic_dipole_eV": {"r²SCAN": [3.6, 3.6, 3.6, 0.0, 0.0, 0.0], "HSE06": [3.5, 3.5, 3.5, 0.0, 0.0, 0.0], "PBEsol": [3.3, 3.3, 3.3, 0.0, 0.0, 0.0]}, "relaxation_volume_Å3": {"r²SCAN": 6.6, "HSE06": 6.4, "PBEsol": 6.3}, "relaxation_volume_with_the_Fermi_level_at_the_conduction_band_Å3": {"r²SCAN": 9.6, "HSE06": 9.5, "PBEsol": 9.7}}, "saddle": {"charge": -1, "net_spin_μB": 0, "structure_in_r²SCAN": {"point_group_within_0.04_Å": "3m", "in_words": "One F lies between the sites, with 3 Ga at 2.29 Å and 3 P at 2.43 Å.", "nearest_atoms_Å": ["F 0.00 0.00 0.00", "Ga 0.42 -0.42 2.21", "Ga -2.21 -0.42 -0.42", "Ga 0.42 2.21 -0.42", "P -1.05 -1.93 1.05", "P 1.93 1.05 1.05", "P -1.05 1.05 -1.93"]}, "Bader_charges_and_volumes_in_r²SCAN": "F -0.83 e and 11.0 Å³", "elastic_dipole_eV": {"r²SCAN": [3.7, 3.7, 3.7, -3.2, 3.2, 3.2], "HSE06": [3.7, 3.7, 3.7, -3.1, 3.1, 3.1], "PBEsol": [3.5, 3.5, 3.5, -3.1, 3.1, 3.1]}, "relaxation_volume_Å3": {"r²SCAN": 6.8, "HSE06": 6.7, "PBEsol": 6.6}, "relaxation_volume_with_the_Fermi_level_at_the_conduction_band_Å3": {"r²SCAN": 9.9, "HSE06": 9.8, "PBEsol": 10.0}}, "hop": {"largest_moves_between_its_ends": "F by (-1.4, 1.3, 1.4) Å", "barrier_eV": {"r²SCAN": 1.11, "HSE06": 1.09, "PBEsol": 0.95}, "migration_dipole_eV": {"r²SCAN": [0.1, 0.1, 0.1, -3.2, 3.2, 3.2], "HSE06": [0.2, 0.2, 0.2, -3.1, 3.1, 3.1], "PBEsol": [0.2, 0.2, 0.2, -3.1, 3.1, 3.1]}, "migration_volume_Å3": {"r²SCAN": 0.2, "HSE06": 0.3, "PBEsol": 0.3}, "slopes_of_the_barrier": {"meV_per_%_of_biaxial_strain": {"(0 0 1), (0 1 0), (1 0 0)": {"r²SCAN": -1, "HSE06": -2, "PBEsol": -2}}, "meV_per_%_of_strain_under_uniaxial_stress": {"[1 1 0], [0 1 -1], [1 0 1]": {"r²SCAN": -33, "HSE06": -33, "PBEsol": -33}, "[1 -1 0], [1 0 -1], [0 1 1]": {"r²SCAN": 32, "HSE06": 31, "PBEsol": 31}}}, "classical_rates_with_an_assumed_prefactor_of_1e13_per_s": {"at_400_°C": {"log10_of_hops_per_s": {"r²SCAN": 4.7, "HSE06": 4.8, "PBEsol": 5.9}, "factor_at_1_GPa_of_pressure": {"r²SCAN": 0.98, "HSE06": 0.97, "PBEsol": 0.96}, "range_of_the_methods_in_decades": 1.2}}}, "agreement_of_the_methods": "Each of the defect's volumes and slopes has 3 methods. Of the 6 that aren't close to zero, they agree on every sign, and their range is a median 2% of the largest size.", "series_in_r²SCAN": {"hydrostatic_pressure": {"volume_change_%": [-1.5, 0.0, 1.5], "pressure_GPa": [1.36, 0.0, -1.27], "lowest_form": {"mean_distance_from_F_to_its_4_nearest_Ga_Å": [2.252, 2.26, 2.268]}, "saddle": {"mean_distance_from_F_to_its_3_nearest_Ga_Å": [2.279, 2.29, 2.3]}, "barrier_eV": [1.111, 1.109, 1.107]}, "biaxial_strain_on_(0 0 1)_unless_another_is_named": {"strain_%": [-2.0, -1.0, 0.0, 1.0, 2.0], "stress_GPa": [-3.24, -1.56, 0.0, 1.46, 2.82], "volume_change_per_unit_strain": 1.15, "lowest_form": {"mean_distance_from_F_to_its_4_nearest_Ga_Å": [2.248, 2.254, 2.26, 2.266, 2.272]}, "saddle": {"mean_distance_from_F_to_its_3_nearest_Ga_Å": [2.264, 2.276, 2.29, 2.303, 2.299]}, "barrier_eV": [1.067, 1.098, 1.109, 1.09, 1.046]}, "uniaxial_stress_along_[1 1 0]_unless_another_is_named": {"strain_%": [-1.0, 0.0, 1.0], "stress_GPa": [-1.52, 0.0, 1.45], "volume_change_per_unit_strain": 0.56, "lowest_form": {"mean_distance_from_F_to_its_4_nearest_Ga_Å": [2.258, 2.26, 2.263]}, "saddle": {"direction": ["[1 -1 0]", null, "[1 1 0]"], "mean_distance_from_F_to_its_3_nearest_Ga_Å": [2.286, 2.29, 2.299]}, "barrier_eV": [1.077, 1.109, 1.063]}}, "run_times": ["r²SCAN relaxation and search for lower states of the perfect supercell, in the DFT code (256 atoms): 223 s on 32 vCPUs (AMD EPYC).", "r²SCAN relaxation and search for lower states, in the DFT code (257 atoms): 384 s on 32 vCPUs (AMD EPYC).", "r²SCAN relaxations and searches for lower states under strain of the perfect supercell, in the DFT code, 4 runs (256 atoms): 277 to 584 s each on 32 vCPUs (AMD EPYC).", "r²SCAN relaxations and searches for lower states under strain, in the DFT code (257 atoms): 1,890 s on 32 vCPUs (AMD EPYC).", "r²SCAN saddle search and search for lower states, in the DFT code (257 atoms): 1,084 s on 32 vCPUs (AMD EPYC).", "r²SCAN saddle searches and searches for lower states under strain, in the DFT code (257 atoms): 2,518 s on 32 vCPUs (AMD EPYC).", "HSE06 relaxation and search for lower states of the perfect supercell, in the DFT code (256 atoms): 81 s on one H100.", "HSE06 relaxation and search for lower states, in the DFT code (257 atoms): 78 s on one H200.", "HSE06 saddle search and search for lower states, in the DFT code (257 atoms): 96 s on one H200.", "PBEsol relaxation and search for lower states of the perfect supercell, in the DFT code (256 atoms): 137 s on 32 vCPUs (AMD EPYC).", "PBEsol relaxation and search for lower states, in the DFT code (257 atoms): 211 s on 32 vCPUs (AMD EPYC).", "PBEsol saddle search and search for lower states, in the DFT code (257 atoms): 282 s on 32 vCPUs (AMD EPYC)."]}